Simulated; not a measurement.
{"formula": "YAlO3", "space_group": "Pnma", "property": "the electronic and static permittivities, Born charges and optical vibrations at Γ", "method": {"name": "the dielectric response, starting from the crystal as relaxed in B3LYP", "program": "our DFT code", "run_in": "B3LYP", "as_run": ["Our DFT code calculated the response to a field and the vibrations at Γ by perturbation theory in B3LYP, for the relaxed crystal. The force constants come from a coarser k-mesh than usual, and are corrected by the change that r²SCAN shows between the two."], "by_quantity": ["birefringence: B3LYP, of the electrons alone, at long wavelengths; in size", "refractive index: B3LYP, of the electrons alone, at long wavelengths"], "in_general": "Perturbation theory gives the electronic permittivity and, except in most magnets, the Born charges. Where it can't take the ground state's functional, another stands in. Harmonic vibrations give the ions' part. Against measurements, r²SCAN's electronic permittivity was typically 5% off (HSE06's 2%), at worst 31% high or 66% low, and the top frequency 3%. Across 120 crystals, r²SCAN's static permittivity was typically 4% off below 20, and 21% above. Our DFT code gives the electrons' response and force constants. A repeat uses VASP. Our own scripts take slopes where runs give only forces or Berry phases, impose symmetry and sum rules, find the modes, and apply Gonze and Lee's formulas."}, "notes": ["Our DFT code calculated the response to a field and the vibrations at Γ by perturbation theory in B3LYP, for the relaxed crystal. The force constants come from a coarser k-mesh than usual, and are corrected by the change that r²SCAN shows between the two."], "structure": {"cell": {"a": 5.377, "b": 7.415, "c": 5.207}, "sites": [["Y", "4c", 0.0557, 0.25, 0.4874], ["Al", "4a", 0, 0, 0], ["O", "4c", 0.4758, 0.25, 0.5869], ["O", "8d", 0.2051, 0.5457, 0.705]], "relaxed_in": "B3LYP", "starting_structure": "a calculated one from the Materials Project"}, "values": {"electronic_permittivity": 3.67, "static_permittivity": 17.6, "refractive_index": 1.916, "birefringence": 0.027, "lowest_optical_vibration_at_Γ_in_cm⁻¹": 125, "highest_vibration_at_Γ_without_the_longitudinal_shift_in_cm⁻¹": 718, "highest_vibration_at_Γ_with_the_longitudinal_shift_in_cm⁻¹": 745}, "notes_on_the_results": {"notes": ["Electronic permittivity ε∞, with the ions held: 3.68 along a, 3.62 along b and 3.72 along c, with a mean of 3.67. Well below the gap and above the vibrations, the mean gives a refractive index of 1.916, and the birefringence is 0.027.", "Born charges in e, as means over directions: Y +3.82, Al +3.01, O1 −2.28 (principal values −2.53, −2.35 and −1.97), O2 −2.28.", "Static permittivity, with the ions free and the cell held: 16.7 along a, 17.7 along b and 18.4 along c, with a mean of 17.6. Of the 13.9 that the ions add to the mean, 3.05 comes from the vibration at 213 cm⁻¹ (kinetic energy 55% O and 36% Y), 2.94 from that at 229 cm⁻¹ (47% O, 41% Y and 12% Al) and 2.27 from that at 251 cm⁻¹ (45% Y, 40% O and 14% Al). The lowest vibration that adds 0.1 or more is at 157 cm⁻¹ (82% Y and 14% Al), and adds 0.15. The polar vibrations' mean frequency, weighted by what each adds and taken over inverse squares, is 262 cm⁻¹.", "Optical vibrations at Γ, without the longitudinal shift, run from 125 to 718 cm⁻¹, and number 57. The lowest one's kinetic energy is 89% Y, and the highest one's 100% O. With the field that a long polar wave brings, the highest frequency in any direction is 745 cm⁻¹, and that vibration's kinetic energy is 61% O and 34% Al."]}, "run_times": {"this_calculation": ["Our DFT code, B3LYP DFPT Γ-point phonons with their ground state (20 atoms, 24 k-points): 9.3 min on 16 vCPUs (AMD EPYC).", "Our DFT code, r²SCAN DFPT Γ-point phonons with their ground state, 2 runs (20 atoms): 14 s (24 k-points) and 52 s (54 k-points) on 16 vCPUs.", "Our DFT code, B3LYP single point (20 atoms, 18 k-points): 8 s on 16 vCPUs (AMD EPYC).", "Our DFT code, B3LYP DFPT permittivity and Born charges with their ground state (20 atoms, 18 k-points): 2.3 min on 16 vCPUs (AMD EPYC).", "Together these used 3.4 vCPU-hours."]}}